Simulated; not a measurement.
{"formula": "Tl2BeBr4", "space_group": "P2_1/m", "property": "band gap", "method": {"name": "HSE06, without phonons or spin–orbit coupling, but for the values that name the coupling", "program": "dft", "known_error": "In our tests on ten halides of Tl or Pb, HSE06 without spin–orbit coupling missed the measured gap by 0.3 eV on average, either way."}, "notes": ["HSE06's band edges were sought on its k-mesh, at points where the ground state's bands lie at or near their edges, and where its own levels pointed to a narrower gap. So a place that symmetry doesn't fix is usually taken from those bands, and is only rough.", "The change that spin–orbit coupling makes to the gap is from HSE06 made self-consistent with it.", "In our tests on five halides of Tl or Pb, HSE06's gap with the coupling was 0.4 to 1.0 eV narrower than the measured one.", "Coordinates of k are in the reciprocal axes of the conventional cell."], "values": {"band_gap_eV": 4.11, "gap_type": "indirect", "valence_top_at": "near k = (0.46, 0, 0.11)", "conduction_bottom_at": "near k = (0.5, 0.37, 0)", "least_direct_gap_eV": 4.21, "least_direct_gap_at": "near k = (0.5, 0.32, 0)", "band_gap_with_spin_orbit_eV": 3.8, "least_direct_gap_with_spin_orbit_eV": 3.89}, "structure": {"cell": {"a": 6.712, "b": 7.054, "c": 9.334, "beta": 109.79}, "sites": [["Tl", "2e", 0.198, 0.25, 0.0308], ["Tl", "2e", 0.3166, 0.25, 0.5953], ["Be", "2e", 0.8187, 0.25, 0.2253], ["Br", "2e", 0.591, 0.25, 0.3455], ["Br", "2e", 0.6592, 0.25, 0.9749], ["Br", "4f", 0.0247, 0.0027, 0.2901]], "relaxed_in": "r²SCAN+rVV10", "starting_structure": "a guess, made by putting other elements into another crystal's structure, and relaxing or resizing it with learned potentials"}, "ground_state": {"method": "r²SCAN+rVV10", "program": "dft", "energy_above_hull_meV_per_atom": 0, "band_gap_eV": 3.65, "band_gap_with_spin_orbit_eV": 3.32, "magnetic_order": "none"}, "notes_on_the_results": {"notes": ["The remaining notes are on the crystal's structure and ground state.", "An estimate puts this formula's other structure higher. It rests on a stored DFT result in the DFT code's r²SCAN, shifted by a fit to the scale of the DFT code's r²SCAN+rVV10. Only the shift depends on a structure that a learned potential relaxed."]}, "run_times": {"this_property": ["HSE06 single point with band energies, 2 runs (14 atoms): 16 s (18 k-points, bands at 8 k-points) and 18 s (12 k-points, bands at 3 k-points) on 16 vCPUs (Intel Xeon).", "HSE06+SOC single point with band energies (14 atoms, 12 k-points, bands at 3 k-points): 2.9 min on 16 vCPUs (Intel Xeon).", "Together these used 56 vCPU-minutes."]}}